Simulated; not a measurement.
{"formula": "LaNi6Cu6", "space_group": "Immm", "property": "electric field gradients and quadrupole couplings", "method": {"name": "r²SCAN", "program": "our DFT code", "known_error": "In our tests on 74 crystals, 83 quadrupole couplings of various elements lay typically 10% from the measured ones, and within 25% four times in five, though small ones can be far off."}, "notes": ["The gradients are for atoms at rest. Vzz is the tensor's principal value of largest size. A coupling is the size of eQVzz/h, for the isotope's tabulated quadrupole moment Q (Stone, IAEA, INDC(NDS)-0833, 2021). A site's number counts its element's sites in the structure's order."], "caution": "Some of these results are doubtful; see the notes after them.", "structure": {"cell": {"a": 4.714, "b": 8.341, "c": 8.348}, "sites": [["La", "2a", 0, 0, 0], ["Ni", "4h", 0, 0.2683, 0.5], ["Ni", "8k", 0.25, 0.25, 0.25], ["Cu", "4g", 0, 0.354, 0], ["Cu", "4i", 0, 0, 0.3573], ["Cu", "4j", 0.5, 0, 0.2299]], "relaxed_in": "r²SCAN", "starting_structure": "a calculated one from the Alexandria database"}, "values": {"sites": {"La": {"Vzz_1e21_V_per_m2": 0.36, "asymmetry": 0.69, "isotope": "139La", "quadrupole_coupling_size_MHz": 1.8, "highest_NQR_line_MHz": 0.367}, "Ni1": {"Vzz_1e21_V_per_m2": 2.1, "asymmetry": 0.21, "isotope": "61Ni", "quadrupole_coupling_size_MHz": 8.24, "highest_NQR_line_MHz": 4.15}, "Ni2": {"Vzz_1e21_V_per_m2": 3.09, "asymmetry": 0.44, "isotope": "61Ni", "quadrupole_coupling_size_MHz": 12.1, "highest_NQR_line_MHz": 6.24}, "Cu1": {"Vzz_1e21_V_per_m2": 3.07, "asymmetry": 0.33, "Vzz_axis": "along b (towards a neighbouring Cu)", "isotope": "63Cu", "quadrupole_coupling_size_MHz": 16.4, "highest_NQR_line_MHz": 8.32}, "Cu2": {"Vzz_1e21_V_per_m2": -2.96, "asymmetry": 0.94, "Vzz_axis": "along b", "isotope": "63Cu", "quadrupole_coupling_size_MHz": 15.7, "highest_NQR_line_MHz": 8.96}, "Cu3": {"Vzz_1e21_V_per_m2": -4.47, "asymmetry": 0.2, "Vzz_axis": "along b", "isotope": "63Cu", "quadrupole_coupling_size_MHz": 23.8, "highest_NQR_line_MHz": 12.0}}}, "ground_state": {"method": "r²SCAN", "program": "our DFT code", "energy_above_hull_meV_per_atom": 48, "magnetic_order": "none"}, "notes_on_the_results": {"notes": ["By Löwdin's projections, Cu1's d orbitals hold 9.76 electrons, and dxy + dx²−y² − (dxz + dyz)/2 − dz² is −0.01, with z along the axis of Vzz; Cu2's d orbitals hold 9.76 electrons, and dxy + dx²−y² − (dxz + dyz)/2 − dz² is +0.03, with z along the axis of Vzz; Cu3's d orbitals hold 9.74 electrons, and dxy + dx²−y² − (dxz + dyz)/2 − dz² is +0.02, with z along the axis of Vzz. These counts move charge from anions to cations, so they compare only between sites with like neighbours, and to about 0.03 electron. A positive imbalance makes Vzz more positive, but uneven p orbitals, which aren't counted, often outweigh it.", "The gradient at Ni1 and Ni2 is less sure than the known error says. In our repeats of gradients over 0.3 × 10²¹ V/m² that passed our other checks, our DFT code's and VASP's sizes differed by over a quarter at 17 of 48 sites of Ni and 12 of 44 of Ir, against 4% of all others.", "At La, Ni1 and Ni2, a coarser mesh of k-points may change the gradient by up to a quarter, or by 0.04 × 10²¹ V/m² where it is small.", "Where the asymmetry is near 1, Vzz's sign and axis say little."]}, "run_times": {"this_property": ["Our DFT code, r²SCAN single point with electric field gradients, 2 runs (13 atoms): 16 s (540 k-points) and 22 s (1,215 k-points) on 16 vCPUs (AMD EPYC).", "Our DFT code, r²SCAN single point (13 atoms, 540 k-points): 56 s on 16 vCPUs (Intel Xeon).", "Together these used 25 vCPU-minutes."]}}